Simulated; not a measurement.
{"formula": "BiSBr", "space_group": "Pnma", "property": "relaxed structure and ground state", "method": {"name": "HSEsol", "program": "dft", "in_general": "The crystal is relaxed with density functional theory in a plane-wave PAW code, using HSEsol, a hybrid of PBEsol with a quarter of exact exchange at short range, with spin. DFT starts from a learned potential's guess (PET-MAD or PET-OMat) where that lies near the starting structure, and from the starting structure too where the guess goes far. A few collinear magnetic orders are tried wherever a moment survives, and the relaxation keeps the starting symmetry unless such an order lowers it. All this is at 0 K, for perfectly ordered crystals, without zero-point energy, spin–orbit coupling, a Hubbard U or long-range dispersion forces. Here r²SCAN relaxes each crystal first and searches its magnetic orders. HSEsol then relaxes it again on a coarser k-mesh, and its energy is corrected to the usual mesh by the change that r²SCAN shows between the two. In HSE06, where we tested it, that leaves an error of about 2 meV per atom in an insulator, and up to 20 in a metal. Where both functionals give a crystal no moments and a gap of over 0.15 eV, and r²SCAN shows that the coarser mesh displaces its structure, that is corrected in the same way.", "caveats": ["Spin–orbit coupling, which is left out, may narrow this gap. In our tests on 266 insulators with bismuth, pooled over methods from PBE and r²SCAN to hybrids and G₀W₀, it took 0.45 eV off the gap in the median, and up to 1.7.", "HSEsol keeps HSE06's screening length, which HSE06's authors chose partly by its agreement with 13 solids' measured band gaps, and this crystal may have been among them."]}, "values": {"volume_Å3_per_atom": 27.15, "density_g_per_cm3": 6.54, "formation_energy_eV_per_atom": -0.591, "band_gap_eV": 2.65, "least_direct_gap_eV": 2.75, "magnetic_order": "none"}, "structure": {"cell": {"a": 8.121, "b": 4.018, "c": 9.983}, "sites": [["Bi", "4c", 0.1327, 0.25, 0.1311], ["S", "4c", 0.3318, 0.25, 0.4525], ["Br", "4c", 0.0189, 0.25, 0.6821]], "relaxed_in": "HSEsol", "starting_structure": "a calculated one from the Materials Project", "before_relaxation": {"space_group": "Pnma", "cell": {"a": 8.39, "b": 4.085, "c": 10.011}, "sites": [["Bi", "4c", 0.128, 0.25, 0.1326], ["S", "4c", 0.3347, 0.25, 0.4524], ["Br", "4c", 0.0126, 0.25, 0.6789]]}}, "notes_on_the_results": {"notes": ["Relaxed BiSBr: space group Pnma, 12 atoms in the primitive cell, 27.15 Å³ per atom, 6.54 g/cm³", "Neighbours: Bi has 3 S (1 at 2.58 and 2 at 2.70 Å) and 4 Br (2 at 3.00 and 2 at 3.51 Å) [1 more S at 3.59 Å]. S has 3 Bi (1 at 2.58 and 2 at 2.70 Å). Br has 4 Bi (2 at 3.00 and 2 at 3.51 Å, the nearest two 84° apart). The shortest Bi–Bi distance is 3.94 Å.", "The strongest bonds, judged by their lengths, form chains, and the shortest contact between those is S–Br at 3.42 Å.", "Formation energy: −0.591 eV per atom, from rhombohedral Bi (space group R-3m), orthorhombic S₈ (space group Fddd) and solid Br₂ (space group Cmce).", "Magnetism: no moments.", "r²SCAN had relaxed the crystal to 28.83 Å³ per atom.", "Band gap (HSEsol): 2.65 eV, indirect, from a point near k = (0, 0.2, 0) to a point near k = (0.17, 0, 0.26). The least direct gap is 2.75 eV, at a point near k = (0.17, 0, 0.26). Spin–orbit coupling, which is left out, may narrow this gap. In our tests on 266 insulators with bismuth, pooled over methods from PBE and r²SCAN to hybrids and G₀W₀, it took 0.45 eV off the gap in the median, and up to 1.7. On this structure r²SCAN's gap is 2.36 eV, and its least direct gap is 2.40 eV. Here k is in the reciprocal axes of the conventional cell."]}, "run_times": {"this_calculation": ["r²SCAN single point, 3 runs (12 atoms): from 6 s (20 k-points) to 38 s (36 k-points, spin-polarised) on 4 vCPUs (Intel Xeon), summing to 57 s.", "r²SCAN relaxation (12 atoms, 36 k-points, 8 steps): 72 s on 4 vCPUs (Intel Xeon).", "r²SCAN relaxation (12 atoms, 120 k-points, 2 steps): 8 s on 16 vCPUs (AMD EPYC).", "HSEsol relaxation (12 atoms, 20 k-points, 9 steps): 4.7 min on 16 vCPUs (AMD EPYC).", "r²SCAN single point with band energies (12 atoms, 36 k-points, bands at 68 k-points): 5 s on 16 vCPUs (AMD EPYC).", "r²SCAN single point with band energies, 2 runs (12 atoms, 36 k-points): 8 s (bands at 7 k-points) and 14 s (bands at 37 k-points) on 4 vCPUs (Intel Xeon).", "HSEsol single point with band energies (12 atoms, 32 k-points, bands at 3 k-points): 59 s on 16 vCPUs (AMD EPYC).", "Together these used 1.7 vCPU-hours."]}}